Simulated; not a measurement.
{"material": "amorphous SiO₂", "defect": "interstitial Na", "method": "These results are calculated by density functional theory, in the hybrid HSE06 unless a key names another functional. The film is modelled by 6 periodic cells, with no surface, which were chosen from 12 for a low energy, a wide gap and few dangling bonds. First the learned potential PET-MAD-S 1.6 quenched them from the melt at about 80 K/ps, with springs to keep hot anions from pairing. r²SCAN then aged each by keeping whichever of over 100 local disturbances lowered it, and r²SCAN+rVV10 relaxed it to zero stress. Plain r²SCAN then relaxed its atoms once more. Each site is a random hollow of a cell. The film only relaxes about the defect, and isn't melted or annealed with it, so an impurity that was there during growth may be bonded otherwise. The search can move the defect by a bond or more, and to another place at each charge. Our plane-wave PAW DFT code relaxed each charge at fixed volume and spin, first in r²SCAN (500 eV) from distorted starts and from the neighbouring charges' structures, and then in HSE06 (450 eV) from the best of those, at the k-point (¼, ¼, ¼), with Γ too for the band edges. Spin–orbit coupling and zero-point motion are left out. Charged cells have Kumagai and Oba's correction, and vertical levels that of Gake et al., both in our own code, with the film's dielectric constants from perturbation theory in r²SCAN, at Γ in one to three of its cells.", "known_error": "In our tests, mostly on vacancies, H and main-group guests in oxides and nitrides, a site's thermodynamic level in HSE06 moved by 0.05 eV in VASP at the same structures (root mean square), by 0.2 in a cell four times as large, and by 0.2 with 60% more starts, which moved a mean of six sites by 0.1. Most hardly moved, and a few by 1 eV or more. Those starts moved HSE06's vertical levels by 0.4 eV, and formation energies in both HSE06 and r²SCAN by 0.2, apart from two sites in Si₃N₄. Where we compared them, HSE06's gaps of such cells lay from about 1.5 eV under measured ones (SiO₂ and AlN) to about 1 over (Nb₂O₅), so whether a level near an edge is in a real film's gap isn't settled.", "check_against_measurements": "In HSE06, eleven vertical levels in amorphous oxides were 0.9 eV from measured absorption, photoemission and detrapping energies (root mean square), which misses our bar of 0.6, though an absorption also has the attraction that these leave out. The error in a change was 1.2 eV, against 2.1 for predicting none. HSE06's thermodynamic levels in two silicate glasses failed against redox potentials in melts: under 80% of pairs were in order, and changes were worse than predicting none. A melt compensates each charge and these cells don't, and the errors follow the defect's charge, by about 1 eV for each unit.", "warnings": ["Some of these results are doubtful; see the notes after them."], "definitions": "A level is the Fermi level at which two relaxed charges are equal in energy, whatever barrier lies between them. A vertical level keeps the atoms of its first charge, and has no attraction between electron and hole. Each method's edges are its own highest filled and lowest empty levels of the same cell with nothing added. They can be tail states, and they and the film's own traps can lie on the miscoordinated atoms that a fast quench leaves. U is the level at which a charge gains an electron less that at which it loses one. It is given only at sites where every carrier is on or beside the defect, and the spin on the Na changes in both steps with no bond between anions made or broken, so its mean needn't be the difference of the mean levels. A carrier counts as spread if under about half of it lies in a sphere of 15 atoms' volume. So small a cell can't hold a shallow, hydrogen-like state. A state with no unpaired electron is spin-restricted. Each method has its own state of each charge, which is the lowest that it found, except that one with a spread carrier has to be 0.7 eV lower to count, and one with a carrier trapped elsewhere 0.5 eV. Charges that weren't tried can be lower, as the film itself can trap further carriers. A bond is any contact within 0.45 Å of the covalent radii's sum that no third atom bridges at over 80°. Formation energies have the Fermi level at the method's own valence edge, and exchange atoms with bcc Na. They leave out what the glass itself gained, where undoing the defect shows a gain. If the Na held all the change, its formal valence would be the charge. An atom's spin or share is that in its Voronoi cell.", "charges_tried": ["+1", "0"], "site": "3 of 6", "place_angstrom": [0.64, 0.63, 3.78], "the_host_cells_atoms_by_number_of_bonds_in_r2scan": {"O": {"2": 72}, "Si": {"4": 36}}, "structure_before_relaxing_made_from_the_r2scan_host": {"lattice_angstrom": [[11.573, 0.278, -0.173], [0.278, 11.647, -0.398], [-0.173, -0.398, 12.012]], "positions_angstrom": {"O1": [11.55, 1.8, 0.83], "O2": [6.22, 11.76, 7.34], "O3": [9.06, 4.94, 7.55], "O4": [9.46, 1.67, 4.5], "O5": [2.82, 9.29, 10.07], "O6": [7.83, 0.16, 9.58], "O7": [5.97, 9.45, 3.18], "O8": [5.04, 8.09, 9.3], "O9": [9.36, 8.62, 0.98], "O10": [10.92, 0.62, 6.37], "O11": [7.13, 5.08, 9.16], "O12": [0.29, 8.32, 0.13], "O13": [6.18, 2.17, 6.28], "O14": [11.46, 4.52, 8.47], "O15": [6.84, 6.25, 6.73], "O16": [9.42, 6.23, 2.07], "O17": [9.95, 2.42, 8.13], "O18": [7.97, 3.73, 5.26], "O19": [4.25, 6.67, 6.3], "O20": [4.4, 7.66, 2.12], "O21": [3.64, 11.32, 11.55], "O22": [7.16, 9.54, 8.37], "O23": [1.06, 10.72, 11.32], "O24": [9.03, 8.34, 3.58], "O25": [0.81, 1.28, 8.5], "O26": [10.84, 4.31, 1.14], "O27": [2.21, 3.88, 9.85], "O28": [11.27, 8.5, 5.04], "O29": [9.69, 3.98, 3.41], "O30": [7.28, 8.12, 10.61], "O31": [9.84, 0.25, 11.17], "O32": [7.1, 7.46, 2.0], "O33": [9.38, 9.54, 9.69], "O34": [6.67, 11.41, 4.75], "O35": [1.03, 6.26, 1.43], "O36": [5.77, 2.05, 1.22], "O37": [2.91, 9.65, 0.79], "O38": [0.55, 5.64, 10.83], "O39": [10.62, 11.47, 8.32], "O40": [3.7, 2.53, 2.79], "O41": [3.81, 9.52, 7.5], "O42": [4.88, 0.26, 3.14], "O43": [10.87, 10.9, 0.81], "O44": [11.3, 9.16, 2.58], "O45": [2.97, 0.24, 9.46], "O46": [2.83, 4.79, 7.46], "O47": [3.2, 2.32, 7.94], "O48": [2.83, 7.27, -0.07], "O49": [8.33, 0.5, 6.56], "O50": [5.54, 6.06, 10.92], "O51": [5.14, 8.74, -0.09], "O52": [2.07, 9.24, 5.57], "O53": [10.55, 3.68, 5.95], "O54": [6.18, 2.53, 3.71], "O55": [4.28, 10.4, 4.9], "O56": [2.76, 7.27, 8.41], "O57": [4.34, 1.89, 10.96], "O58": [8.51, 7.28, 8.47], "O59": [1.81, 7.33, 3.75], "O60": [1.57, 6.69, 6.22], "O61": [5.64, 11.17, 9.85], "O62": [9.91, 10.68, 4.3], "O63": [0.06, 3.0, 11.02], "O64": [4.72, 4.18, 9.17], "O65": [2.75, 4.99, 2.92], "O66": [5.87, 7.0, 4.3], "O67": [11.7, 5.56, 3.37], "O68": [1.82, 3.33, 1.11], "O69": [5.49, 4.56, 5.28], "O70": [2.43, 0.01, 6.89], "O71": [6.23, 3.59, 11.29], "O72": [4.28, 4.17, 0.85], "Si73": [10.28, 3.91, 7.55], "Si74": [9.55, 11.15, 9.48], "Si75": [2.54, 10.13, 11.44], "Si76": [1.23, 6.99, 0.02], "Si77": [10.85, 9.31, 1.02], "Si78": [2.36, 0.97, 8.18], "Si79": [3.82, 8.29, 0.74], "Si80": [5.73, 7.65, 10.69], "Si81": [1.28, 7.89, 5.18], "Si82": [9.57, 0.42, 5.51], "Si83": [10.37, 9.19, 3.91], "Si84": [8.11, 8.6, 9.3], "Si85": [7.85, 5.89, 7.96], "Si86": [3.59, 8.6, 8.82], "Si87": [5.63, 6.13, 5.65], "Si88": [6.75, 11.07, 8.69], "Si89": [8.7, 7.67, 2.13], "Si90": [5.91, 4.7, 10.13], "Si91": [0.65, 4.19, 10.08], "Si92": [2.87, 6.34, 7.09], "Si93": [5.47, 10.8, 3.89], "Si94": [10.89, 1.11, 7.92], "Si95": [5.82, 7.87, 2.92], "Si96": [3.24, 10.19, 6.12], "Si97": [6.72, 0.65, 6.44], "Si98": [4.03, 0.35, 10.66], "Si99": [0.32, 3.05, 0.6], "Si100": [9.45, 3.27, 4.8], "Si101": [10.43, 5.05, 2.49], "Si102": [5.29, 3.13, 0.09], "Si103": [1.47, 5.98, 2.95], "Si104": [3.26, 3.78, 8.63], "Si105": [3.12, 3.77, 1.92], "Si106": [5.14, 1.8, 2.71], "Si107": [6.44, 3.27, 5.12], "Si108": [11.2, 0.36, 0.21], "Na109": [0.64, 0.63, 3.78]}}, "gap_in_hse06_ev": 7.48, "gap_in_r2scan_ev": 6.37, "levels": [{"charges": "+1/0", "above_valence_edge_in_hse06_ev": 6.8, "below_conduction_edge_in_hse06_ev": 0.68, "above_valence_edge_in_r2scan_ev": 5.86}], "vertical_levels": [{"from_charge": "0", "to_charge": "+1", "above_valence_edge_in_hse06_ev": 5.83, "below_conduction_edge_in_hse06_ev": 1.64}], "states_in_hse06": [{"charge": "+1", "unpaired_electrons": 0, "lowest_of_the_charges_tried_at_fermi_levels": "below 6.80 eV", "formation_energy_in_r2scan_ev": -4.89, "correction_included_in_hse06_ev": 0.54, "bonds_of_the_added_Na": "O at 2.44, O at 2.50, O at 2.57, O at 2.57 Å", "other_minima": [{"uncorrected_energy_over_this_in_hse06_ev": 0.27, "unpaired_electrons": 0}], "unpaired_electrons_tried_in_either_method": [0], "starts": {"HSE06": 2, "r²SCAN": 10}, "largest_force_ev_per_angstrom": 0.026, "relaxed_positions_of_atoms_that_moved_over_0.15_angstrom": {"O35": [1.22, 6.16, 1.41], "O40": [3.75, 2.58, 2.96], "O47": [3.14, 2.38, 7.79], "O50": [5.46, 6.11, 10.8], "O65": [2.68, 4.89, 3.12], "O68": [1.8, 3.23, 1.26], "Na109": [3.16, 3.55, 5.27]}}, {"charge": "0", "unpaired_electrons": 1, "carriers": "on or beside the defect", "lowest_of_the_charges_tried_at_fermi_levels": "above 6.80 eV", "formation_energy_in_r2scan_ev": 0.97, "bonds_of_the_added_Na": "O at 2.71 Å", "atoms_with_most_spin": [{"atom": "Na109", "spin": 0.48}], "unpaired_electrons_tried_in_either_method": [1], "starts": {"HSE06": 2, "r²SCAN": 24}, "largest_force_ev_per_angstrom": 0.005, "relaxed_positions_of_atoms_that_moved_over_0.15_angstrom": {"Na109": [1.46, 1.21, 4.64]}}], "notes_on_the_results": {"warnings": ["HSE06 often shares a hole between two O in silica, as at five of our six sites of Al there, where spin resonance finds it on one."]}}